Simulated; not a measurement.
{"formula": "Rb2AgMg2F7", "space_group": "I4/mmm", "property": "spin–orbit splittings at the band edges", "method": {"name": "r²SCAN with spin–orbit coupling", "program": "dft", "known_error": "In our tests on 11 semiconductors with no atom heavier than tellurium, r²SCAN's split-off energies were typically 5% under the measured ones (in Carrier and Wei, arXiv:cond-mat/0403409), while its gaps are usually too narrow, and its spin splittings have had only one test against measurement (Sakano et al., arXiv:1205.3005)."}, "notes": ["The bands, and so the gap, were made self-consistent with spin–orbit coupling, with no atom moved.", "The crystal has an inversion, which with time reversal keeps every level twofold, so no band's spins are split.", "Coordinates of k are in the reciprocal axes of the conventional cell.", "The remaining notes are on the crystal's structure and ground state.", "r²SCAN puts Cu's and Ag's filled d levels too high, so such a compound's gap is typically 1 to 2 eV too narrow, and can close."], "values": {"r²SCAN_gap_without_the_coupling_eV": 3.88, "r²SCAN_gap_with_the_coupling_eV": 3.74, "valence_top_at": "near k = (0.5, 0, 0)", "conduction_bottom_at": "Γ", "valence_spin_splitting_meV": 0, "valence_spin_splitting_coefficient_α_eV_Å": 0, "conduction_spin_splitting_meV": 0, "conduction_spin_splitting_coefficient_α_eV_Å": 0}, "structure": {"cell": {"a": 3.991, "c": 21.611}, "sites": [["Rb", "4e", 0, 0, 0.1848], ["Ag", "2a", 0, 0, 0], ["Mg", "4e", 0, 0, 0.4102], ["F", "2b", 0, 0, 0.5], ["F", "4e", 0, 0, 0.3176], ["F", "8g", 0, 0.5, 0.0887]], "relaxed_in": "r²SCAN", "starting_structure": "a calculated one from the Alexandria database"}, "ground_state": {"method": "r²SCAN", "program": "dft", "energy_above_hull_meV_per_atom": 33, "magnetic_order": "none"}, "notes_on_the_results": {"notes": ["Without the coupling, neither edge is a threefold level that lies clear of the other bands, so no split-off energy is given."]}, "run_times": {"this_property": ["r²SCAN+SOC single point with band energies (12 atoms, 64 k-points, with a search for the band edges over many further k-points): 18 s on 16 vCPUs (Intel Xeon)."]}}